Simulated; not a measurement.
{"property": "adsorption energy", "adsorbate": "COS", "adsorbate_name": "carbonyl sulfide", "adsorbate_formula": "COS", "surface": "bare NiSi(010), in the setting Pnma, whose b is the shortest axis", "series": ["Adsorption of COS on bare silicides and aluminides, changing the compound"], "definition": "The energy of the slab with one adsorbate, less those of the relaxed clean slab and the free adsorbate, so that a negative one means binding. It has no zero-point, thermal or spin–orbit term.", "method": "Plane-wave PAW DFT, with a dipole correction and Gaussian smearing of 0.2 eV, extrapolated to none. r²SCAN+rVV10 relaxed the slabs at a cutoff of 570 eV with a shifted 2×2 mesh, and their energies are single points with a shifted 3×3 mesh. rev-vdW-DF2 and vdW-DF2 each relaxed the lowest structure and its references again, with no search of its own (so a looser form may be lower in it) and with the slab scaled to its own lattice, at 510 eV (570 for vdW-DF2). The free adsorbate is in a box, at Γ with 0.01 eV of smearing. The DFT code's cutoffs are the middle of a smooth edge, and its single points have its search for lower electronic states. The slab's runs have no spin.", "slab": "The slab was cut from the bulk crystal, with 5 atomic layers. The lowest 2 are held at the bulk's places. Its cell has 40 Ni and 40 Si, and one adsorbate on one side, which is 0.89 per nm².", "search": "The learned potential PET-MAD with D3 and another learned potential proposed poses from 208 starts and 24 further moves. DFT took a few steps in 10 trials, and went on to relax 4. The search was for the whole molecule, and didn't look for its reactions, whose products may lie much lower. Starts were put in contact, so a barrier may lie between the gas and a structure here.", "known_errors": "This sort of face wasn't checked against measurements. On others r²SCAN+rVV10 mostly bound small adsorbates too strongly, with mean errors of 23% for atoms, radicals and CO on bare metals, 31% for other molecules there and 41% on bare conducting compounds. Against the RPA on its own structures, on Cu, Ru, Mo and TiN, r²SCAN+rVV10 bound molecules more strongly by 0.42 eV on average (44%, in 38 cases), and atoms and radicals by 0.45 eV (12%, in 17). rev-vdW-DF2 did so by 21% and 13%. In 70 random cases, two searches that were at least as thorough as this one differed by over 0.05 eV in five (by up to 1.2 eV, or about 50%), and in a sixth only one of them found a minimum with the molecule whole. So a lower structure is missed in a few per cent or more. In 25 cases, 1.3 to 2 times the area moved the energy by 0.02 eV on average (1%), and 0.19 at most. On ten metallic faces two more held layers moved CO's and O's energies by 0.06 eV on average (2%), and by 0.13 at most.", "notes": ["This five-layer slab takes a (1×2) distortion of up to 0.5 Å, which is calculated and not a measured one, and an adsorbate can change it.", "The energies here count from a higher, metastable form."], "adsorption_energy_eV": {"r²SCAN+rVV10": -1.83, "rev-vdW-DF2": -1.63, "vdW-DF2": -0.69}, "agreement": "The 3 functionals agree on the sign. They span 1.14 eV, or 62% of r²SCAN+rVV10's value.", "log10_of_the_desorption_rate_per_s": {"about": "Only an estimate, which takes the binding energy for the barrier. Its prefactor of 1e16 per second is assumed, and could be off by two or three powers of ten. Each 0.1 eV of error in the energy is about another, and r²SCAN+rVV10 mostly binds too strongly, so the true rate is probably higher, and may lie outside the range. A reaction may come first.", "150 °C": {"r²SCAN+rVV10": -6, "range_over_the_functionals": [-6, 8]}, "300 °C": {"r²SCAN+rVV10": 0, "range_over_the_functionals": [0, 10]}}, "in_r²SCAN+rVV10": {"geometry": {"about": "A bond here is a distance within 0.4 Å of the sum of two covalent radii, or 0.3 Å with H.", "binding": "Its O is bonded to 1 Si of the surface; its C is bonded to 1 Si of the surface; its S is bonded to 1 Ni and 1 Si of the surface.", "bonds_to_the_surface": {"adsorbate O (which had bonds to 1 C) to surface Si": {"ang": [1.79], "bond_index_ICOBI": [0.57]}, "adsorbate C (which had bonds to 1 O and 1 S) to surface Si": {"ang": [1.9], "bond_index_ICOBI": [0.85]}, "adsorbate S (which had bonds to 1 C) to surface Ni": {"ang": [2.4], "bond_index_ICOBI": [0.21]}, "adsorbate S (which had bonds to 1 C) to surface Si": {"ang": [2.33], "bond_index_ICOBI": [0.68]}}, "height_of_its_lowest_C_over_the_outermost_Ni_and_Si_ang": 1.3, "its_most_changed_bonds_free_and_adsorbed_ang": {"S–C": [[1.557, 1.749]], "C–O": [[1.158, 1.314]]}, "angles_free_and_adsorbed_deg": {"at its bonded C": [[180.0], [117.6]]}, "largest_move_in_the_slab_but_for_H_ang": {"Si": 0.29}, "shortest_distance_to_its_periodic_images_ang": 7.66}, "parts_of_the_energy_eV": {"straining_the_slab": 0.3, "straining_the_adsorbate": 3.52, "joining_the_two_in_those_shapes": -5.65}, "rVV10's_term_within_the_whole_eV": -0.32, "bader_charges_e": {"net_on_the_adsorbate's_atoms": -1.73, "at_its_closest_bonds_before_and_after": {"adsorbate O (which had bonds to 1 C)": [-1.13, -1.36], "adsorbate C (which had bonds to 1 O and 1 S)": [0.57, -0.03], "surface Ni": [-0.53, -0.36], "adsorbate S (which had bonds to 1 C)": [0.56, -0.34]}}, "dipole_of_the_free_adsorbate_debye": 0.8, "work_function_clean_and_covered_eV": [4.81, 4.86], "d_band_centre_of_the_clean_site_from_the_fermi_level_eV": {"Ni": -1.97}, "vibrations": {"about": "Harmonic and unscaled. The slab is fixed but for atoms bonded to the adsorbate (unless 6.5 or more times as heavy as their partner), so some modes are partly the slab's. The zero-point change is with all of it fixed. The adsorbed list has only modes with over 12% of their kinetic energy on the adsorbate, so it may lack the S–Si stretching against the surface, in which mostly the slab's lighter atom moves. Modes against the surface are rough, and those under 100 cm⁻¹ aren't listed.", "free_per_cm": [2116, 891, 528, 527], "adsorbed_per_cm": [1143, 855, 571, 482, 441, 383, 382, 347, 326, 287, 282, 239, 220, 212, 193, 177, 145, 125], "change_of_zero_point_energy_on_adsorption_eV": 0.01}, "other_relaxed_structures": [{"binding": "Its O is bonded to 1 Si of the surface; its S is bonded to 1 Ni of the surface; its C is bonded to 1 Ni and 1 Si of the surface.", "closest_bonds": ["adsorbate O (which had bonds to 1 C) to surface Si, 1.70 Å", "adsorbate S (which had bonds to 1 C) to surface Ni, 2.25 Å"], "energy_from_the_same_zero_eV": -1.82}, {"binding": "Its O is bonded to 1 Si of the surface; its S is bonded to 2 Ni of the surface; its C is bonded to 1 Si of the surface.", "closest_bonds": ["adsorbate O (which had bonds to 1 C) to surface Si, 1.77 Å", "adsorbate S (which had bonds to 1 C) to surface Ni, 2.29 Å"], "energy_from_the_same_zero_eV": -1.81}, {"binding": "Its S is bonded to 1 Ni and 1 Si of the surface; its C is bonded to 1 Si of the surface.", "closest_bonds": ["adsorbate S (which had bonds to 1 C) to surface Si, 2.16 Å", "adsorbate C (which had bonds to 1 O and 1 S) to surface Si, 1.96 Å"], "energy_from_the_same_zero_eV": -1.71}], "structure": {"about": "In Å, from the slab's nearest atom, with z along the outward normal.", "cell_ang": [[10.179, 0.0, 0.0], [0.0, 11.095, 0.0], [0.0, 0.0, 24.0]], "adsorbate": ["O 0.99 0.46 1.42", "C 2.21 0.90 1.20", "S 3.54 -0.03 1.85"], "nearest_atoms_of_the_slab": ["Si 0.00 0.00 0.00", "Si 2.34 2.30 -0.08", "Si 4.90 -0.04 -0.04", "Ni 3.20 -1.50 -0.02", "Ni 3.37 0.82 -1.65", "Ni 0.71 -2.21 -0.22", "Ni 0.81 1.47 -1.64", "Si 1.74 -0.75 -1.62", "Ni 0.68 3.82 -0.14", "Ni -1.78 -1.41 -0.12", "Ni 5.84 -2.11 -0.21"]}}, "as_the_other_functionals_relaxed_it": {"rev-vdW-DF2": {"lattice_longer_by_percent": 0.9, "binding": "Its C is bonded to 1 Si of the surface; its O is bonded to 1 Si of the surface; its S is bonded to 1 Ni and 1 Si of the surface.", "bond_from_its_C_to_Si_ang": 1.91, "clean_slab's_largest_move_from_r²SCAN+rVV10's_scaled_one_ang": 0.5}, "vdW-DF2": {"lattice_longer_by_percent": 4.0, "binding": "Its C is bonded to 1 Si of the surface; its O is bonded to 1 Si of the surface; its S is bonded to 1 Ni and 1 Si of the surface.", "bond_from_its_C_to_Si_ang": 1.91, "clean_slab's_largest_move_from_r²SCAN+rVV10's_scaled_one_ang": 0.5}}, "orbital_levels_from_the_vacuum_eV": {"about": "An empty level within 1.2 eV of the vacuum is left out.", "r²SCAN+rVV10": {"free_adsorbate": {"highest_filled": -7.72, "lowest_empty": -1.66}}}, "runs_below": "They are those on the slab with its adsorbate, and any that ran out of memory. The references' had like inputs, and are left out with their warnings. The first steps were stopped after six on purpose, which the DFT code can call a failure.", "run_times": ["relaxations with a learned potential, and not DFT (83 atoms): 24 s on one shared H100.", "search for poses with the learned potential PET-MAD-S 1.6.0 and D3 (83 atoms): 643 s on 16 vCPUs (AMD EPYC).", "r²SCAN+rVV10 first steps from several poses in the DFT code, 3 runs (83 atoms): 281 to 1,368 s each on 8 vCPUs (AMD EPYC, Intel Xeon).", "r²SCAN+rVV10 relaxation, 2 runs (83 atoms): 80 to 237 s each on 8 vCPUs (AMD EPYC, Intel Xeon).", "r²SCAN+rVV10 forces at displaced structures, for vibrations, in the DFT code, 2 runs (83 atoms): 1,585 to 1,795 s each on 8 vCPUs (AMD EPYC).", "r²SCAN+rVV10 single point, 5 runs (83 atoms): 296 to 1,168 s each on 8 vCPUs (AMD EPYC, Intel Xeon).", "rev-vdW-DF2 relaxation (83 atoms): 115 s on 8 vCPUs (AMD EPYC).", "rev-vdW-DF2 single point (83 atoms): 109 s on 8 vCPUs (AMD EPYC).", "vdW-DF2 relaxation (83 atoms): 391 s on 8 vCPUs (Intel Xeon).", "vdW-DF2 single point (83 atoms): 103 s on 8 vCPUs (AMD EPYC)."]}